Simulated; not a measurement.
{"formula": "RbInSb", "space_group": "C2/m", "property": "orbital make-up of the electronic states", "method": {"name": "r²SCAN+rVV10, with Löwdin's projections of the states", "program": "our DFT code", "known_error": "In our tests on 61 crystals, our DFT code and VASP agreed within 0.05 eV on a centre and 1 point on a share nine times in ten, but another choice of orbitals often changes a share by 10 to 60% of itself, and typically moves a centre by 0.1 eV, or by 0.3 for an early metal's d and 0.7 for a metal's p."}, "notes": ["Our DFT code projects the states on free atoms' orbitals, made orthogonal by Löwdin's method, and our own script averages over energy, so counts and shares are approximate.", "A shell's centre is the mean energy of the middle 80% of its filled states, over all its element's atoms, and its marks are the means around their 10% and 90% points. Its count includes its share of the bonds, so a formally empty shell has one too.", "Energies are from the valence-band top, and states are counted down to −17 eV. A shell may have gaps between its marks, so its centre is a mean and needn't be a level. Weight in a distant band can pull a mark far out, and the centre too.", "The shares of the highest filled and the lowest empty state are means over any states that are degenerate with them. Those within 0.3 eV can differ, since a flatter band nearby can outweigh that state.", "The rest of the states lies in shells that aren't named, such as most elements' outer s, or in no orbital, as between the atoms. Most metals' empty p shells aren't projected on, so their neighbours' counts and shares take in part of that weight.", "These states are calculated without spin–orbit coupling, which would split In 5p, Rb 4p and Sb 5p."], "caution": "The crystal's structure or ground state is in some doubt; see the notes after the results.", "structure": {"cell": {"a": 12.128, "b": 4.599, "c": 8.803, "beta": 121.42}, "sites": [["Rb", "4i", 0.0616, 0, 0.3499], ["In", "4i", 0.3625, 0, 0.9554], ["Sb", "4i", 0.2976, 0, 0.2369]], "relaxed_in": "r²SCAN+rVV10", "starting_structure": "a calculated one from the Open Quantum Materials Database"}, "values": {"filled_shells": {"Rb 4p": {"electrons_per_atom": 6.0, "centre_eV": -12.54, "lower_mark_eV": -12.8, "upper_mark_eV": -12.4}, "In 5s": {"electrons_per_atom": 1.2, "centre_eV": -5.77, "lower_mark_eV": -9.3, "upper_mark_eV": -3.4}, "In 5p": {"electrons_per_atom": 1.9, "centre_eV": null, "lower_mark_eV": null, "upper_mark_eV": -1.2}, "Sb 5s": {"electrons_per_atom": 1.6, "centre_eV": -9.08, "lower_mark_eV": -10.4, "upper_mark_eV": -5.5}, "Sb 5p": {"electrons_per_atom": 3.9, "centre_eV": -2.23, "lower_mark_eV": -5.1, "upper_mark_eV": -0.9}}, "shares_within_0.3_eV_of_the_valence_band_top_percent": {"Sb 5p": 71, "In 5p": 19, "In 5s": 4, "Sb 5s": 1, "the rest": 5}, "shares_within_0.3_eV_of_the_conduction_band_bottom_percent": {"In 5s": 31, "Sb 5p": 28, "In 5p": 14, "Sb 5s": 9, "the rest": 19}, "shares_of_the_highest_filled_state_percent": {"Sb 5p": 79, "In 5p": 13, "In 5s": 3, "the rest": 5}, "shares_of_the_lowest_empty_state_percent": {"In 5s": 40, "Sb 5p": 24, "Sb 5s": 10, "In 5p": 5, "the rest": 21}}, "ground_state": {"method": "r²SCAN+rVV10", "program": "our DFT code", "energy_above_hull_meV_per_atom": 0, "magnetic_order": "none"}, "notes_on_the_results": {"notes": ["Part of In 5p lies far down, among the s bands, which pull its lower mark down to −9.6 eV, and can pull its centre too, which comes out at −3.41 eV, so neither is given as a value.", "The highest energy at which Rb 4p holds most of the states is −12.32 eV, and the next band begins 1.75 eV above that.", "The remaining notes are on the crystal's structure and ground state.", "In r²SCAN+rVV10, a gap as narrow as this crystal's is often half the real one, or less."]}, "run_times": {"this_property": ["Our DFT code, r²SCAN+rVV10 single point with density of states (6 atoms, 7×7×7 k-mesh, 14×14×14 k-mesh for the density of states): 48 s on 16 vCPUs (Intel Xeon)."]}}